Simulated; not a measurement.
{"formula": "Ag3NbSe2S2", "space_group": "Cmm2", "property": "point defect", "of": {"defect": "interstitial H"}, "method": {"name": "HSE06 supercell at one k-point, with the atoms held where r²SCAN+rVV10 left them after a search in PBEsol, and corrected for its size", "program": "VASP 6.6.1, with our DFT code for the band gap and the permittivities, and pydefect 0.10.1 for the correction"}, "notes": ["Charges from +1 to −1 were calculated, in a supercell of 48 atoms whose images lie 10.7 Å apart. There, at one mean-value k-point, away from Γ, VASP relaxed eleven defect structures with PBEsol, and then, with r²SCAN+rVV10, the best at each charge that the defect held. A relaxation stops, often at its first step in the second functional, once it is predicted to gain under 4 meV more in the first or 8 meV in the second, and that gain is counted. One that runs out of steps may have up to 50 meV left. The size correction (after Kumagai and Oba) uses a static permittivity of 5.5 to 5.7 by axis.", "Only its likeliest places were calculated, so a lower one may have been missed. Only the nearest neighbours are listed, so longer bonds may be left out.", "The remaining notes are on the crystal's structure and ground state.", "r²SCAN+rVV10 puts Cu's and Ag's filled d levels too high, so such a compound's gap is typically 0.6 to 1.1 eV too narrow, and can close."], "structure": {"cell": {"a": 8.347, "b": 8.773, "c": 6.051}, "sites": [["Ag", "2a", 0, 0, 0], ["Ag", "4c", 0.25, 0.25, 0.4981], ["Nb", "2a", 0, 0, 0.4995], ["Se", "4d", 0.2452, 0, 0.7348], ["S", "4e", 0, 0.2163, 0.2748]], "relaxed_in": "r²SCAN+rVV10", "starting_structure": "a calculated one from the Open Quantum Materials Database"}, "values": {"host_band_gap_eV": 2.28, "stable_charges": [1, 0, -1], "transition_levels": [{"charges": "+1/0", "above_valence_band_eV": 1.01, "below_conduction_band_eV": 1.27}, {"charges": "0/-1", "above_valence_band_eV": 1.61, "below_conduction_band_eV": 0.67}]}, "ground_state": {"method": "r²SCAN+rVV10", "program": "our DFT code", "energy_above_hull_meV_per_atom": 60, "magnetic_order": "none"}, "notes_on_the_results": {"notes": ["VASP then ran HSE06 on three of the defect's structures and on the perfect cell, with the atoms held. Those are the states that were stable in r²SCAN or might become so, and the hybrid hasn't tested any other charge. The valence-band top is the perfect cell's highest level, moved by r²SCAN's step from its k-point to the true top, and the gap of 2.3 eV is HSE06's by our DFT code.", "As the Fermi level rises through the gap, the defect's charge goes from +1 to 0, then −1. (+1/0) lies 1.01 eV above the valence-band top and 1.27 eV below the conduction-band bottom. (0/−1) lies 1.61 eV above the valence-band top and 0.67 eV below the conduction-band bottom.", "Counting from the valence-band top, the study from r²SCAN+rVV10's energies, in the same gap, has (+1/0) at 1.05 eV; (0/−1) at 1.35 eV.", "At a charge of +1, it has 1 S at 1.34 Å. At a charge of 0, with one unpaired electron and 82% of the atoms' spin on one Nb, it has 1 S at 1.38 Å, and one Ag atom has moved 0.9 Å away from it. At a charge of −1, it has 1 Nb at 1.81 Å."], "on_the_method": {"known_error": "This sort of defect wasn't checked systematically, but donors' levels deeper than 0.1 eV were 0.3 eV from measured ones on average, and anion vacancies' 0.5 eV."}}, "run_times": {"this_property": ["Our DFT code, r²SCAN single point, 2 runs (8 atoms): 8 s (48 k-points) and 15 s (180 k-points) on 4 vCPUs (AMD EPYC).", "Our DFT code, r²SCAN single point with band energies, 3 runs (8 atoms, 48 k-points): from 15 s (bands at 7 k-points) to 20 s (bands at 70 k-points) on 4 vCPUs (AMD EPYC), summing to 52 s.", "Our DFT code, HSE06 single point with band energies (8 atoms, 54 k-points, bands at 4 k-points): 70 s on 16 vCPUs (AMD EPYC).", "Our DFT code, r²SCAN single point with band energies (8 atoms, 108 k-points, bands at 4 k-points): 11 s on 4 vCPUs (AMD EPYC).", "Our DFT code, r²SCAN DFPT Γ-point phonons, permittivity and Born charges with their ground state (8 atoms, 105 k-points, further k-points of its own for the field's response): 35 s on 16 vCPUs (AMD EPYC).", "pydefect, finite-size charge corrections, 13 runs: 2 s each on 4 vCPUs, summing to 26 s.", "Its runs, timed or not, include those on the perfect crystal, and the semilocal search for the defect's structures."]}}